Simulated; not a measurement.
{"material": "amorphous SiO₂/largely crystalline HfO₂ with an oxide layer of 75% Sr and 25% Nb", "family": "dipole layers between amorphous silica and largely crystalline hafnia", "design": {"dopant": "Nb", "codopant": "Sr", "share": 75}, "added_cations_1e14_per_cm2": {"Nb": 1.81, "Sr": 5.44}, "method": "Learned potentials made this structure. NEP89 quenched the two films, and PET-MAD relaxed them, and then, with every mass set to 25 u, melted the middle of the stack at 5000 K, held it at 3200 K for 4.5 ps, cooled it to 1400 K in 9 ps and then to 100 K, and relaxed it. r²SCAN at 500 eV (PAW, Γ point, dipole correction) then relaxed it for up to 12 steps, towards 0.12 eV/Å. Atoms tagged 0 stayed where the potentials put them, and those tagged 2 moved as one body. The undoped stacks' and crystalline oxides' values were calculated beforehand in the DFT code, with the same PAW files. A threshold shift is the vacuum step of a blank, which is the same stack with a layer of HfO₂, less this stack's.", "check_against_measurements": "This method missed its check: for six elements, differences between mean shifts were 0.32 V off, where 0.25 was allowed and predicting no change gives 0.44. That supports a large change's direction, and not its size. The other quantities are unchecked. No measured shift was compared for Nb. Measured with Sr alone, in other stacks: the most negative of five caps of unknown dose (Kirsch et al., Applied Physics Letters, 2008), whose shifts were 0.25 to 0.6 V in size (Sivasubramani et al., VLSI Symposium 2007).", "limits": "There is no silicon channel, gate metal or fixed charge, and the layer was put at the interface by hand. The potentials have no explicit long-range electrostatics. PET-MAD's energies favour large dipoles more than r²SCAN's do, so it probably exaggerates differences between layers. The slab's free faces can set its gap. The melt's height is fixed by an assumed volume for each oxide, which the added thickness mostly repeats.", "note": "This is one small glass. Its step scatters from glass to glass by 0.6 to 1.2 V, depending on the layer, so only the mean of many is a prediction. A state's shares are as the DFT code divides it among the atoms, and another division would give other shares.", "zero_of_the_shifts": "The blank only adds HfO₂ to HfO₂, which should shift nothing, yet its vacuum step lies 0.26 ± 0.05 V from that of the stack with no layer, for an unknown cause. So the zero of these shifts is unsure by about that much, and those from the blank were mostly more negative than the measured ones.", "threshold_shift_of_all_cells_V": {"mean": -0.974, "standard_error": 0.083, "cells": 128, "mean_from_the_stack_with_no_layer": -0.709}, "r2SCAN": {"vacuum_step_hafnia_less_silica_eV": -1.613, "slab_gap_eV": 3.502, "highest_filled_state_shares": {"Si": 0.03, "O": 0.93, "Hf": 0.0, "Sr": 0.04, "Nb": 0.0}, "lowest_empty_state_shares": {"Si": 0.02, "O": 0.33, "Hf": 0.03, "Sr": 0.01, "Nb": 0.61}, "threshold_shift_V": 0.007, "largest_force_left_eV_per_angstrom": 0.932, "dopants": {"Nb": {"effective_coordination_number": 4.55, "oxygen_bond_angstrom": 1.92, "share_of_its_oxygens_on_Si": 0.3, "share_of_its_oxygens_on_Hf": 0.6}, "Sr": {"effective_coordination_number": 4.86, "oxygen_bond_angstrom": 2.494, "share_of_its_oxygens_on_Si": 0.57, "share_of_its_oxygens_on_Hf": 0.48}}, "Si_O_Si_bridges": 43, "oxygens_on_one_Si": 11, "O_O_bonds": 0}, "structure_from_the_learned_potentials": {"cell_angstrom": [10.5, 10.5, 30.0], "elements": "Si Si O O Si O O Si O Si Si Si O O O O Si Si O O O O Si O O O O O Si O Si O O O O O Si O Si O Si O O O O O O O O O Si O Si Si Si Si O Si O O O O O Si Si O O O O O O Si O Hf O Hf O O O O O O O O O Hf O Hf Hf O O O O O O Hf Hf O Hf Hf O O O O O O Hf Hf O Hf Hf Hf O O Hf O Hf O O Hf O Hf O O Hf Hf O Hf O O O O O O Hf O O O O Hf O Hf O O O O Sr Nb O O O O O O Nb Sr Sr O Sr O O Sr Sr", "tags": "0110000100011010001011010101101001010110101110000001011100011110110101012221211111212112122112121111211222211121222122222222121122211122112211111111111111111111111", "positions_angstrom": [[4.136, 7.156, 6.655], [6.157, 8.831, 12.022], [4.992, 2.26, 10.631], [8.192, 3.64, 8.973], [0.783, 10.255, 6.307], [3.46, 0.611, 9.339], [5.888, 6.121, 8.874], [4.321, 6.42, 11.937], [10.328, 5.417, 8.252], [1.398, 2.364, 6.8], [1.23, 7.497, 6.226], [9.785, 6.674, 13.549], [7.057, 7.959, 10.9], [1.045, 3.868, 6.376], [0.916, 1.182, 10.687], [9.166, 0.664, 9.172], [3.33, 0.616, 7.732], [4.938, 7.411, 9.27], [0.385, 5.852, 12.687], [4.761, 0.127, 7.192], [0.579, 3.304, 15.597], [8.781, 5.734, 14.378], [5.347, 4.935, 7.851], [1.202, 2.623, 12.94], [4.253, 4.158, 8.761], [7.007, 9.619, 13.075], [7.31, 9.97, 7.408], [1.248, 6.251, 10.198], [8.479, 7.149, 10.935], [4.71, 5.647, 6.536], [8.501, 3.898, 10.546], [0.608, 2.029, 8.181], [0.932, 1.259, 5.671], [3.099, 1.006, 11.915], [3.703, 7.352, 8.214], [4.826, 4.885, 11.421], [5.804, 9.42, 7.476], [2.651, 3.356, 10.784], [1.44, 6.718, 11.758], [8.168, 1.87, 7.026], [10.353, 1.762, 9.592], [9.794, 10.191, 6.903], [5.173, 10.013, 11.269], [5.324, 7.51, 12.716], [4.773, 5.851, 14.478], [0.265, 6.257, 5.783], [1.03, 7.616, 7.855], [5.348, 8.243, 6.408], [2.071, 10.156, 7.325], [5.714, 8.797, 8.98], [7.937, 3.423, 7.4], [9.942, 3.083, 10.476], [8.584, 0.428, 7.65], [1.918, 2.133, 11.59], [4.203, 3.697, 10.366], [0.994, 7.849, 15.919], [6.418, 3.913, 7.223], [10.377, 4.962, 6.69], [2.784, 7.264, 5.798], [4.151, 7.326, 10.624], [8.997, 7.549, 12.42], [8.374, 5.512, 10.865], [7.651, 3.225, 11.719], [0.256, 6.779, 9.02], [4.263, 0.761, 10.763], [1.303, 8.276, 11.811], [2.973, 2.084, 7.102], [9.466, 7.546, 9.69], [0.846, 8.879, 5.456], [2.842, 6.224, 12.492], [8.918, 4.305, 6.445], [0.831, 2.15, 14.496], [3.551, 0.228, 24.48], [10.17, 7.226, 23.017], [6.037, 1.976, 22.717], [8.668, 5.267, 20.405], [6.034, 5.475, 22.724], [4.414, 8.996, 18.9], [5.096, 0.156, 17.006], [7.243, 1.052, 17.635], [4.708, 3.765, 20.919], [6.877, 2.203, 14.871], [0.785, 8.974, 22.724], [10.072, 1.108, 14.373], [0.783, 5.476, 22.73], [0.551, 7.084, 19.064], [10.008, 1.651, 18.646], [2.258, 1.977, 24.109], [5.874, 0.052, 18.989], [8.799, 3.725, 24.485], [8.76, 1.981, 22.521], [9.741, 9.302, 18.726], [2.24, 0.313, 20.572], [3.513, 1.983, 22.525], [10.043, 0.21, 20.895], [10.17, 3.726, 23.014], [3.538, 1.94, 20.447], [2.357, 3.432, 19.943], [0.852, 0.151, 19.13], [8.952, 1.982, 20.32], [6.035, 8.975, 22.721], [9.644, 5.533, 18.786], [9.935, 3.713, 20.942], [3.511, 8.974, 22.528], [3.548, 3.725, 24.483], [8.757, 5.475, 22.528], [2.256, 5.474, 24.113], [3.139, 8.85, 20.457], [6.418, 3.737, 17.236], [8.61, 9.181, 20.339], [2.256, 8.974, 24.112], [3.182, 0.279, 16.282], [8.799, 0.228, 24.475], [8.798, 7.226, 24.487], [7.506, 8.974, 24.109], [9.602, 7.264, 20.737], [10.174, 0.226, 23.008], [6.358, 3.724, 24.534], [3.508, 5.475, 22.527], [7.507, 1.977, 24.105], [3.548, 7.225, 24.482], [4.923, 0.226, 23.01], [6.36, 0.228, 24.534], [1.108, 3.724, 24.54], [3.035, 5.364, 20.319], [7.505, 5.474, 24.112], [7.592, 3.449, 20.034], [5.868, 3.974, 19.18], [1.11, 0.227, 24.535], [1.108, 7.228, 24.544], [6.357, 7.226, 24.537], [2.139, 1.243, 14.871], [4.79, 0.178, 20.84], [0.081, 7.161, 17.032], [4.92, 3.725, 23.009], [8.76, 8.972, 22.526], [4.429, 5.388, 18.803], [4.573, 7.209, 20.787], [0.786, 1.978, 22.721], [4.92, 7.224, 23.011], [4.989, 2.058, 18.963], [5.516, 7.241, 18.937], [6.966, 8.674, 19.243], [1.726, 8.822, 18.948], [2.207, 1.018, 17.878], [0.118, 7.754, 14.511], [8.074, 1.164, 12.925], [4.2, 7.314, 15.394], [4.128, 2.254, 16.146], [2.374, 6.934, 15.805], [3.8, 9.134, 14.94], [1.849, 5.664, 18.682], [5.264, 7.28, 16.901], [7.537, 0.461, 20.257], [5.981, 2.023, 16.483], [9.271, 0.286, 16.601], [1.644, 9.773, 13.414], [6.887, 5.844, 19.566], [6.719, 4.61, 13.534], [1.975, 7.112, 20.742], [1.335, 9.424, 16.099], [2.357, 3.57, 17.355], [9.418, 4.857, 16.522]]}, "structure_after_r2SCAN": {"cell_angstrom": [10.5, 10.5, 30.0], "elements": "Si Si O O Si O O Si O Si Si Si O O O O Si Si O O O O Si O O O O O Si O Si O O O O O Si O Si O Si O O O O O O O O O Si O Si Si Si Si O Si O O O O O Si Si O O O O O O Si O Hf O Hf O O O O O O O O O Hf O Hf Hf O O O O O O Hf Hf O Hf Hf O O O O O O Hf Hf O Hf Hf Hf O O Hf O Hf O O Hf O Hf O O Hf Hf O Hf O O O O O O Hf O O O O Hf O Hf O O O O Sr Nb O O O O O O Nb Sr Sr O Sr O O Sr Sr", "tags": "0110000100011010001011010101101001010110101110000001011100011110110101012221211111212112122112121111211222211121222122222222121122211122112211111111111111111111111", "positions_angstrom": [[4.136, 7.156, 6.655], [6.202, 8.906, 12.0], [5.048, 2.238, 10.554], [8.192, 3.64, 8.973], [0.783, 10.255, 6.307], [3.46, 0.611, 9.339], [5.888, 6.121, 8.874], [4.426, 6.244, 12.071], [10.328, 5.417, 8.252], [1.398, 2.364, 6.8], [1.23, 7.497, 6.226], [9.813, 6.695, 13.496], [7.047, 7.914, 10.931], [1.045, 3.868, 6.376], [0.913, 1.14, 10.687], [9.166, 0.664, 9.172], [3.33, 0.616, 7.732], [4.938, 7.411, 9.27], [0.409, 5.864, 12.648], [4.761, 0.127, 7.192], [0.306, 3.032, 15.408], [8.766, 5.76, 14.266], [5.347, 4.935, 7.851], [1.325, 2.542, 12.936], [4.253, 4.158, 8.761], [7.147, 9.669, 12.982], [7.31, 9.97, 7.408], [1.262, 6.225, 10.157], [8.482, 7.13, 10.944], [4.71, 5.647, 6.536], [8.553, 3.889, 10.522], [0.608, 2.029, 8.181], [0.932, 1.259, 5.671], [3.164, 0.974, 11.878], [3.703, 7.352, 8.214], [4.877, 4.751, 11.367], [5.804, 9.42, 7.476], [2.673, 3.288, 10.726], [1.47, 6.706, 11.701], [8.168, 1.87, 7.026], [10.379, 1.753, 9.579], [9.794, 10.191, 6.903], [5.262, 10.059, 11.205], [5.231, 7.783, 12.774], [4.96, 5.757, 13.669], [0.265, 6.257, 5.783], [1.03, 7.616, 7.855], [5.348, 8.243, 6.408], [2.071, 10.156, 7.325], [5.714, 8.797, 8.98], [7.937, 3.423, 7.4], [10.014, 3.1, 10.435], [8.584, 0.428, 7.65], [1.97, 2.081, 11.548], [4.228, 3.66, 10.327], [1.355, 7.599, 15.692], [6.418, 3.913, 7.223], [10.377, 4.962, 6.69], [2.784, 7.264, 5.798], [4.352, 7.191, 10.704], [9.063, 7.615, 12.379], [8.394, 5.482, 10.915], [7.762, 3.075, 11.639], [0.256, 6.779, 9.02], [4.327, 0.771, 10.714], [1.322, 8.268, 11.74], [2.973, 2.084, 7.102], [9.45, 7.523, 9.68], [0.846, 8.879, 5.456], [2.852, 6.195, 12.383], [8.918, 4.305, 6.445], [0.876, 1.932, 14.406], [4.212, -0.454, 23.977], [10.832, 6.544, 22.514], [6.698, 1.295, 22.214], [9.357, 4.596, 19.899], [6.696, 4.794, 22.221], [5.05, 8.362, 18.386], [5.599, -0.295, 16.595], [7.813, 0.511, 17.152], [5.362, 3.145, 20.416], [7.262, 1.831, 14.429], [1.446, 8.292, 22.221], [10.359, 0.717, 14.072], [1.444, 4.795, 22.227], [1.283, 6.382, 18.677], [10.725, 1.045, 18.198], [2.919, 1.295, 23.606], [6.481, -0.55, 18.499], [9.46, 3.043, 23.982], [9.421, 1.3, 22.018], [10.313, 8.665, 18.276], [2.811, -0.424, 20.208], [4.174, 1.301, 22.022], [10.652, -0.469, 20.396], [10.831, 3.044, 22.511], [4.054, 1.256, 19.866], [2.917, 2.884, 19.752], [1.449, -0.573, 18.69], [9.569, 1.318, 19.841], [6.696, 8.293, 22.218], [10.577, 4.614, 18.384], [10.577, 3.007, 20.458], [4.172, 8.292, 22.025], [4.21, 3.044, 23.98], [9.418, 4.793, 22.025], [2.918, 4.793, 23.61], [3.816, 8.222, 19.983], [7.056, 3.255, 16.753], [9.189, 8.513, 19.845], [2.918, 8.293, 23.609], [3.686, 0.163, 16.069], [9.46, -0.453, 23.972], [9.459, 6.544, 23.984], [8.167, 8.292, 23.606], [10.229, 6.572, 20.215], [10.835, -0.456, 22.505], [7.019, 3.043, 24.031], [4.169, 4.793, 22.024], [8.169, 1.295, 23.602], [4.209, 6.543, 23.979], [5.584, -0.455, 22.507], [7.021, -0.454, 24.032], [1.769, 3.042, 24.038], [3.787, 4.742, 19.879], [8.167, 4.793, 23.609], [8.232, 2.826, 19.574], [6.51, 3.365, 18.717], [1.772, -0.455, 24.032], [1.769, 6.546, 24.041], [7.019, 6.545, 24.034], [2.192, 1.204, 15.073], [5.386, -0.474, 20.318], [0.677, 6.61, 16.732], [5.581, 3.044, 22.506], [9.421, 8.29, 22.023], [5.17, 4.817, 18.339], [5.316, 6.576, 20.267], [1.447, 1.296, 22.218], [5.582, 6.542, 22.508], [5.673, 1.47, 18.519], [6.14, 6.635, 18.343], [7.595, 8.061, 18.661], [2.38, 8.137, 18.505], [3.033, 0.602, 17.921], [0.18, 7.769, 14.489], [8.498, 0.935, 12.516], [4.578, 7.293, 14.816], [4.66, 1.896, 15.799], [2.762, 6.886, 15.186], [4.079, 9.144, 14.729], [2.66, 5.085, 18.226], [5.679, 6.878, 16.226], [8.152, -0.192, 19.763], [6.523, 1.523, 16.063], [9.683, -0.476, 16.11], [1.96, 9.689, 13.291], [7.716, 5.244, 18.779], [6.84, 4.192, 13.465], [2.674, 6.465, 20.343], [1.648, 9.163, 16.114], [1.707, 2.852, 17.493], [9.303, 4.677, 16.286]]}, "run_times": ["melt and quench of 2 cells with the learned potential PET-MAD, 64 runs (163 atoms): 3,030 to 8,620 s each on 4 vCPUs (AMD EPYC, Intel Xeon).", "r²SCAN relaxation, 128 runs (163 atoms): 146 to 1,236 s each on 16 vCPUs (AMD EPYC, Intel Xeon).", "HSE06 single point, 4 runs (163 atoms): 432 to 804 s each on 16 vCPUs (AMD EPYC)."]}